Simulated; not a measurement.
{"formula": "Rb4K2In2O5", "space_group": "C2/m", "property": "refractive index and optical absorption", "method": {"name": "r²SCAN by independent particles, moved to HSE06's gap, without excitons, local fields, phonons or spin–orbit coupling", "program": "dft", "known_error": "In our tests on 54 crystals with direct gaps over 1.2 eV, it missed the refractive index measured below the gap by 3% on average, while Abbe numbers were about a quarter too high, and absorption near the edge was often only half the measured."}, "notes": ["The onsets share the error of HSE06's gap. In our tests on 31 oxides and halides of Zn, Cd, Ga, In, Ge, Sn or Sb, HSE06's gap was nearly always narrower than the measured one, by 0.55 eV on average.", "Coordinates of k are in the reciprocal axes of the conventional cell.", "The remaining notes are on the crystal's structure and ground state.", "The gap of an oxide of Zn, Cd, In or tetravalent Sn in r²SCAN is often half the real one."], "structure": {"cell": {"a": 7.082, "b": 12.656, "c": 6.394, "beta": 95.69}, "sites": [["Rb", "4g", 0, 0.2223, 0], ["Rb", "4i", 0.3762, 0, 0.2164], ["K", "4h", 0, 0.2499, 0.5], ["In", "4i", 0.1266, 0, 0.703], ["O", "2a", 0, 0, 0], ["O", "8j", 0.2058, 0.365, 0.2643]], "relaxed_in": "r²SCAN", "starting_structure": "a guess, made by putting other elements into another crystal's structure, and relaxing or resizing it with learned potentials"}, "values": {"refractive_index_at_long_wavelengths": 1.92, "electronic_permittivity": 3.67, "refractive_index_at_589_nm": 2.08, "refractive_index_at_589_nm_by_polarisation": {"at 8° from a": 1.94, "along b": 1.94, "nearly perpendicular to the ab plane": 2.33}, "birefringence_at_long_wavelengths": 0.178, "birefringence_at_589_nm": 0.386, "abbe_number": null, "onset_of_direct_absorption_at_1_per_μm_eV": 2.6, "onset_above_band_gap_eV": 0.04, "onset_of_direct_absorption_at_10_per_μm_eV": 2.69, "direct_absorption_at_589_nm_per_μm": 0, "efficiency_of_an_ideal_solar_cell_0.5_μm_thick_by_direct_absorption_percent": 10.3}, "ground_state": {"method": "r²SCAN", "program": "dft", "energy_above_hull_meV_per_atom": 8, "magnetic_order": "none"}, "notes_on_the_results": {"notes": ["Every transition is moved up by 0.55 eV, which makes the least direct gap 2.60 eV, as in HSE06. The band gap in HSE06 is 2.56 eV, and without phonons nothing is absorbed between the two.", "The transition across r²SCAN's least direct gap, at the zone-boundary point k = (0, 0, 0.5), is allowed: its Kane energy 2|p|²/m is 2.24 eV, as a mean over polarisations.", "Some polarisation reaches 1 per μm at 2.60 eV, and at 3.65 eV all of them do, a spread of 1.05 eV. The first polarisation lies nearly perpendicular to the ab plane and the last along b, 90° apart.", "Up to 10 eV, the mean ε₂, smoothed by 0.1 eV, has 5 peaks, of which the lowest in energy and the most prominent are 2.8 at 2.9 eV, 3.1 at 4.1 eV, 3.0 at 5.5 eV and 2.9 at 6.4 eV.", "The mean index rises by 0.3208 from 656 to 486 nm, for an Abbe number of 3.4, which doesn't count, since the crystal absorbs at or near those wavelengths.", "Sunlight (AM1.5G) offers 5.4 mA/cm² above the band gap of 2.56 eV, of which a film 500 nm thick on a mirror, with no reflection at its front, absorbs 5.0. With only the radiative loss of a perfect absorber with that gap, a film's efficiency would be 10.3%."]}, "run_times": {"this_property": ["HSE06 single point with band energies (13 atoms, 32 k-points, bands at 3 k-points): 18 s on 16 vCPUs (Intel Xeon).", "r²SCAN single point with independent-particle optics (13 atoms, 64 k-points, 109 bands, k·p interpolation between the k-points): 1.7 min on 4 vCPUs (Intel Xeon).", "r²SCAN single point with independent-particle optics (13 atoms, 64 k-points, 1 k-point for the optics, 22 empty bands): 20 s on 4 vCPUs (Intel Xeon).", "Together these used 13 vCPU-minutes."]}}